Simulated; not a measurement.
{"subject": "A step of wet etching: the Ga–O bond of GaF₂(H₂O)–OGa(OH)₂(H₂O), attacked in water by F⁻, with 3 further water molecules", "context": "The cluster is a free molecule that stands for one site of Ga₂O₃, with no lattice to hold it. A metal starts with at most four neighbours here, fewer than it has in many solids, and so may react far more easily than its film. Its levels include its uptake of water, which is taken to be fast, so they aren't like for like with a nonmetal's. It can take up only the case's own few waters, which it shares with any second metal, so it may still have too few. The etchant is met in ammonium fluoride and buffered HF. Clusters and etchants are crossed systematically, so this needn't be a workable etch, and one step's rate isn't a film's etch rate.", "cluster_smiles": "[OH][Ga]([OH])(<-[OH2])[O:2][Ga:1](<-[OH2])([F])[F]", "etchant_smiles": "[F-:3]", "numbered_atoms": "1 is the centre, 2 leaves it, and 3 or an atom like it attacks. Protons on N, O, S and halogens are free to move, so the names are of the starting forms.", "total_charge": -1, "method": {"search": "A learned potential (OrbMol-v2), with a correction for the solvent that we fitted to DFT, searched at random for the complexes, intermediates and saddles, with protons passing directly or by way of the other molecules. It kept only paths on which the named etchant breaks the named bond, though a water may bind the centre too, and which leave the cluster's other bonds whole. So an attack by another of the molecules, on another bond or on a capping group may be faster. It also left out structures with a further bridge to a metal, which can be much lower. Most of that search ran on a quicker network that we taught to copy the potential, which then refined the lowest. A second search tried more of the waters on each metal, and other ways of sharing them and their protons, at the minima and saddles of the likelier paths, and a third did so again at those that then seemed to decide the barrier. DFT converged those that seemed clearly lower, and ωB97M-V chose among them. B3LYP-D4 binds each of a metal's ligands about 10 kJ/mol more weakly than ωB97M-V. That, and its liking for H₃O⁺, were then allowed for in choosing those forms, the paths and the side wells. All structures are closed shells, so no path by way of radicals, or of the solid's own electrons and holes, was searched.", "structures_and_vibrations": "B3LYP-D4 in PySCF, in a C-PCM continuum of water with SMD's radii (but at least 2 Å for metals), then converged the lowest candidates, followed each saddle downhill to both its ends by relaxations in short steps, and gave the vibrations, by differences of its forces. Its basis is def2-SVP on H to F, and def2-TZVP on heavier atoms without the main groups' f functions, with diffuse functions on N, chalcogens and halogens. Every structure, vibration and energy here is from DFT or beyond. ", "energies": "Final energies are single points by PySCF, in the def2-TZVPD basis with density fitting, in SMD's continuum of water at 25 °C, with SMD18's radii for Br and I and at least 2 Å for each metal. Elements past Kr have def2's scalar-relativistic core potentials, and there is no other relativity, no spin–orbit coupling and no counterpoise correction. The second continuum is C-PCM, with 1.2 times the van der Waals radii (1.32 Å for H, and at least 2.4 Å for metals) and no surface tensions. The values in a vacuum are on the same structures. There most ions with two or more negative charges don't bind their last electrons, which only the basis holds in. CCSD(T) is a composite estimate of its basis limit in a vacuum, with ωB97M-V's solvation energy added: Hartree–Fock in quadruple zeta, MP2's correlation extrapolated from triple and quadruple zeta (both by PySCF), and Psi4's DLPNO-CCSD(T) less its local MP2 in triple zeta, with its normal cut-offs, but for a tight one on pairs and looser ones on triples. The bases are jun-cc-pV(n+d)Z for H, B to F and Al to Cl, cc-pwCVnZ for the d block, and aug-cc-pwCVnZ less its highest diffuse shell for the heavier p block, with core potentials from Cu on. The d block's outer cores and the heavier p block's d shells are correlated, and other cores are frozen. On 14 small reactions of ours, the local approximation was 0.014 eV (0.6% of their mean size) from canonical CCSD(T) on average, and at most 0.04 eV (3%), and bound every complex a little too weakly.", "charges_and_bond_orders": "Charges, Wiberg's bond orders (both in intrinsic atomic orbitals) and frontier levels are ωB97M-V's in SMD. Atoms are numbered by their lines in that point's own structure, and angles are in degrees.", "free_energies": "A free energy adds to each method's energy the zero-point and thermal terms of a rigid rotor and harmonic oscillator, with Grimme's free-rotor entropy for soft modes, at 1 mol/L. Each state is the lowest arrangement that was found for it, with no symmetry number or entropy of conformers, so values are for one bond. Changes of conformer and of hydrogen bonds, the moves of protons away from an intermediate's centre or within the reactants' and products' complexes, and a metal's uptake of water are all taken to be fast.", "barriers_and_rates": "The barrier is the largest rise in free energy along the path, from the separate reactants, their complex, or any intermediate that is reached before that rise's top. B3LYP-D4, with estimated thermal terms, judges which minima off the path are so reached. But where such a minimum seemed deep enough to raise the barrier, and its way in lay within about 30 kJ/mol of that top, ωB97M-V at 25 °C settles it for all methods. Every method's barrier is along the path that is lowest by ωB97M-V, which needn't be its own lowest. Rates are Eyring's, with no tunnelling or recrossing. The continuum is that of pure water at 25 °C at every temperature, which is a rough stand-in for a hot or concentrated bath, and its own entropy is counted in the energy. Bringing molecules together costs a gas's entropy here, so a barrier from the separate reactants probably grows too fast with temperature, by roughly 15 kJ/mol in 100 K, and these rates give no reliable activation energy."}, "known_errors": "These calculations missed their check against measurements, in every method. On 31 measured rates of molecules in water, ωB97M-V's barriers are 13 kJ/mol (17%) off on average, which is over a hundredfold in rate. It orders 49 of 53 clearly different pairs of molecules' rates rightly, but its differences are about as far off as the measured ones are large. Against 19 etch rates of Si, Ge and their compounds, each taken as one site's barrier, it's 27 kJ/mol (30%) off, and orders only 16 of 21 clear pairs rightly, so it doesn't predict selectivities. Its 22 activation energies are 30 kJ/mol (51%) too low on average. No molecule tested an oxidation, fluoride's attack on Si, or any bond of Si or Ge but Si–O, and nothing tested HfO₂, ZrO₂, a low-k film or any III–V compound but AlN. For metals, ωB97M-V's barriers are 15 kJ/mol (29%) too low on average for eight exchanges on dissolved Al and Ga. Against nine etch rates of metals' oxides they are 44 (54%) too low, and order only 8 of 14 clear pairs rightly. In our own tests, three new searches in place of the one, with an earlier and less thorough way of following them up, moved 102 barriers by 4 kJ/mol (6%) on average, 13 of them by over 10, and by at most 26. Converging and vibrating the structures again in a triple-zeta basis on every atom moved 21 smaller cases' barriers by 1.2 kJ/mol (1.4%) on average, and by at most 4. The forces leave out the grid's response. Adding it, on a finer grid, moved 34 structures' free energies by 0.3 kJ/mol on average (0.4% of a typical barrier), and by at most 3.", "separate_reactants": {"about": "The zero of every level is the cluster alone at 1 mol/L, and the etchant together with its waters at 1 mol/L, each in the continuum. The cluster's form has OH(Ga) and OH(Ga)(Ga) in place of the named form's O(Ga)(Ga) and OH₂(Ga), since none was found that is clearly lower by ωB97M-V. Its metal has taken up no more water there, so the other levels include any that it then binds.", "cluster": {"centre": "Ga6", "centre's_charge": 1.52, "centre's_neighbours": [{"atoms": "Ga6–O5", "group": "OH(Ga), which leaves", "length_ang": 1.897, "bond_order": 0.49, "charge": -0.82, "hydrogen_bonds_accepted": 0}, {"atoms": "Ga6–O7", "group": "OH", "length_ang": 1.843, "bond_order": 0.63, "charge": -0.86, "hydrogen_bonds_accepted": 1, "angle_from_the_leaving_atom": 102}, {"atoms": "Ga6–F8", "group": "F", "length_ang": 1.805, "bond_order": 0.6, "charge": -0.63, "hydrogen_bonds_accepted": 0, "angle_from_the_leaving_atom": 109}, {"atoms": "Ga6–F9", "group": "F", "length_ang": 1.805, "bond_order": 0.6, "charge": -0.63, "hydrogen_bonds_accepted": 0, "angle_from_the_leaving_atom": 108}], "highest_filled_eV": -11.166, "lowest_empty_eV": 0.209}, "etchant_with_its_waters": {"molecules": "F⁻ + 3 H₂O", "highest_filled_eV": -11.043, "imaginary_modes_counted_as_real_per_cm": ["44i"]}}, "mechanism": "binding first: the metal takes a new group, beside its waters or in place of one, and the bond breaks afterwards", "lowest_path_found": [{"point": "the reactants' complex", "molecules": "Ga₂H₁₀O₇F₂ + F⁻ + H₂O", "free_energy_at_25_C_kJ_per_mol": {"ωB97M-V": -24.6, "PBE0-D3(BJ)": -16.2, "r²SCAN-D4": -40.1, "LC-ωPBE-D3(BJ)": -12.2, "ωB97M-V in C-PCM": -49.3}, "energy_without_thermal_terms_by_ωB97M-V_kJ_per_mol": -117.2, "centre": "Ga6", "centre's_charge": 1.36, "centre's_neighbours": [{"atoms": "Ga6–O5", "group": "OH(Ga), which leaves", "length_ang": 1.99, "bond_order": 0.42, "charge": -0.84, "hydrogen_bonds_accepted": 0}, {"atoms": "Ga6–O1", "group": "OH₂", "length_ang": 2.06, "bond_order": 0.35, "charge": -0.71, "hydrogen_bonds_accepted": 0, "angle_from_the_leaving_atom": 86}, {"atoms": "Ga6–O7", "group": "OH₂", "length_ang": 2.065, "bond_order": 0.36, "charge": -0.72, "hydrogen_bonds_accepted": 0, "angle_from_the_leaving_atom": 88}, {"atoms": "Ga6–F8", "group": "F", "length_ang": 1.874, "bond_order": 0.5, "charge": -0.68, "hydrogen_bonds_accepted": 0, "angle_from_the_leaving_atom": 93}, {"atoms": "Ga6–F9", "group": "F", "length_ang": 1.876, "bond_order": 0.5, "charge": -0.68, "hydrogen_bonds_accepted": 0, "angle_from_the_leaving_atom": 172}, {"atoms": "Ga6–O13", "group": "OH₂", "length_ang": 2.04, "bond_order": 0.37, "charge": -0.71, "hydrogen_bonds_accepted": 0, "angle_from_the_leaving_atom": 91}]}, {"point": "saddle 1", "what": "Between the two ends of its descents, Ga6–F10 forms.", "unstable_mode_per_cm": "107i", "that_mode_mostly_changes": ["Ga6–F10"], "free_energy_at_25_C_kJ_per_mol": {"ωB97M-V": 12.2, "PBE0-D3(BJ)": 8.3, "r²SCAN-D4": -4.3, "LC-ωPBE-D3(BJ)": 19.6, "ωB97M-V in C-PCM": -6.9}, "energy_without_thermal_terms_by_ωB97M-V_kJ_per_mol": -77.4, "centre": "Ga6", "centre's_charge": 1.43, "centre's_neighbours": [{"atoms": "Ga6–O5", "group": "OH(Ga), which leaves", "length_ang": 1.902, "bond_order": 0.49, "charge": -0.84, "hydrogen_bonds_accepted": 0}, {"atoms": "Ga6–O7", "group": "OH", "length_ang": 1.836, "bond_order": 0.66, "charge": -0.89, "hydrogen_bonds_accepted": 1, "angle_from_the_leaving_atom": 119}, {"atoms": "Ga6–F8", "group": "F", "length_ang": 1.841, "bond_order": 0.52, "charge": -0.62, "hydrogen_bonds_accepted": 1, "angle_from_the_leaving_atom": 104}, {"atoms": "Ga6–F9", "group": "F", "length_ang": 1.816, "bond_order": 0.58, "charge": -0.63, "hydrogen_bonds_accepted": 0, "angle_from_the_leaving_atom": 109}, {"atoms": "Ga6–F10", "group": "F", "length_ang": 2.604, "bond_order": 0.14, "charge": -0.7, "hydrogen_bonds_accepted": 2, "angle_from_the_leaving_atom": 64}]}, {"point": "intermediate 1", "what": "an intermediate with the bond whole, and a new group other than water on the metal", "molecules": "Ga₂H₈O₆F₃⁻ + 2 H₂O", "free_energy_at_25_C_kJ_per_mol": {"ωB97M-V": -41.2, "PBE0-D3(BJ)": -25.8, "r²SCAN-D4": -50.2, "LC-ωPBE-D3(BJ)": -23.6, "ωB97M-V in C-PCM": -61.3}, "energy_without_thermal_terms_by_ωB97M-V_kJ_per_mol": -133.6, "centre": "Ga6", "centre's_charge": 1.36, "centre's_neighbours": [{"atoms": "Ga6–O5", "group": "OH(Ga), which leaves", "length_ang": 2.017, "bond_order": 0.39, "charge": -0.83, "hydrogen_bonds_accepted": 0}, {"atoms": "Ga6–O7", "group": "OH₂", "length_ang": 2.06, "bond_order": 0.36, "charge": -0.72, "hydrogen_bonds_accepted": 0, "angle_from_the_leaving_atom": 86}, {"atoms": "Ga6–F8", "group": "F", "length_ang": 1.905, "bond_order": 0.46, "charge": -0.64, "hydrogen_bonds_accepted": 1, "angle_from_the_leaving_atom": 90}, {"atoms": "Ga6–F9", "group": "F", "length_ang": 1.87, "bond_order": 0.51, "charge": -0.68, "hydrogen_bonds_accepted": 0, "angle_from_the_leaving_atom": 176}, {"atoms": "Ga6–F10", "group": "F", "length_ang": 1.901, "bond_order": 0.46, "charge": -0.64, "hydrogen_bonds_accepted": 1, "angle_from_the_leaving_atom": 88}, {"atoms": "Ga6–O13", "group": "OH₂", "length_ang": 2.105, "bond_order": 0.33, "charge": -0.7, "hydrogen_bonds_accepted": 0, "angle_from_the_leaving_atom": 90}]}, {"point": "saddle 2", "what": "Between the two ends of its descents, Ga6–O5 breaks.", "unstable_mode_per_cm": "85i", "that_mode_mostly_changes": ["O5–Ga6"], "free_energy_at_25_C_kJ_per_mol": {"ωB97M-V": 1.7, "PBE0-D3(BJ)": 2.2, "r²SCAN-D4": -8.2, "LC-ωPBE-D3(BJ)": 11.7, "ωB97M-V in C-PCM": -21.1}, "energy_without_thermal_terms_by_ωB97M-V_kJ_per_mol": -83.8, "centre": "Ga6", "centre's_charge": 1.47, "centre's_neighbours": [{"atoms": "Ga6–O5", "group": "OH(Ga), which leaves", "length_ang": 2.913, "bond_order": 0.09, "charge": -0.89, "hydrogen_bonds_accepted": 0}, {"atoms": "Ga6–O7", "group": "OH", "length_ang": 1.848, "bond_order": 0.61, "charge": -0.84, "hydrogen_bonds_accepted": 2, "angle_from_the_leaving_atom": 80}, {"atoms": "Ga6–F8", "group": "F", "length_ang": 1.828, "bond_order": 0.54, "charge": -0.61, "hydrogen_bonds_accepted": 1, "angle_from_the_leaving_atom": 72}, {"atoms": "Ga6–F9", "group": "F", "length_ang": 1.809, "bond_order": 0.58, "charge": -0.63, "hydrogen_bonds_accepted": 0, "angle_from_the_leaving_atom": 77}, {"atoms": "Ga6–F10", "group": "F", "length_ang": 1.831, "bond_order": 0.56, "charge": -0.65, "hydrogen_bonds_accepted": 0, "angle_from_the_leaving_atom": 173}]}, {"point": "the products' complex", "molecules": "GaH₆O₃F₃ + GaH₄O₄⁻ + H₂O", "free_energy_at_25_C_kJ_per_mol": {"ωB97M-V": -30.2, "PBE0-D3(BJ)": -19.3, "r²SCAN-D4": -42.6, "LC-ωPBE-D3(BJ)": -17.2, "ωB97M-V in C-PCM": -55.7}, "energy_without_thermal_terms_by_ωB97M-V_kJ_per_mol": -115.4, "centre": "Ga6", "centre's_charge": 1.37, "centre's_neighbours": [{"atoms": "Ga6–O5", "group": "OH(Ga), which leaves", "length_ang": 4.062, "bond_order": 0, "charge": -0.88, "hydrogen_bonds_accepted": 1}, {"atoms": "Ga6–O7", "group": "OH₂", "length_ang": 2.051, "bond_order": 0.36, "charge": -0.72, "hydrogen_bonds_accepted": 0}, {"atoms": "Ga6–F8", "group": "F", "length_ang": 1.878, "bond_order": 0.49, "charge": -0.68, "hydrogen_bonds_accepted": 0}, {"atoms": "Ga6–F9", "group": "F", "length_ang": 1.88, "bond_order": 0.49, "charge": -0.68, "hydrogen_bonds_accepted": 0}, {"atoms": "Ga6–F10", "group": "F", "length_ang": 1.912, "bond_order": 0.45, "charge": -0.65, "hydrogen_bonds_accepted": 1}, {"atoms": "Ga6–O11", "group": "OH₂", "length_ang": 2.042, "bond_order": 0.37, "charge": -0.72, "hydrogen_bonds_accepted": 0}, {"atoms": "Ga6–O12", "group": "OH₂", "length_ang": 2.056, "bond_order": 0.35, "charge": -0.71, "hydrogen_bonds_accepted": 0}]}], "barrier": {"at_25_C_kJ_per_mol": {"ωB97M-V": 42.8, "PBE0-D3(BJ)": 28.0, "r²SCAN-D4": 42.0, "LC-ωPBE-D3(BJ)": 35.4, "ωB97M-V in C-PCM": 42.5}, "range_over_the_methods_kJ_per_mol": 14.8, "that_range_as_percent_of_ωB97M-V's_barrier": 35, "by_ωB97M-V_it_runs": "from intermediate 1 to saddle 2", "its_parts_by_ωB97M-V_kJ_per_mol": {"energy_in_a_vacuum": 24.2, "the_continuum": 25.6, "zero_point_energy": -4.4, "thermal_enthalpy": -0.2, "minus_T_times_entropy": -2.3}, "the_same_rise_by_the_structures'_B3LYP-D4_kJ_per_mol": 30.3}, "rates": [{"celsius": 25, "barrier_by_ωB97M-V_kJ_per_mol": 42.8, "log10_of_the_rate_per_second_with_1_mol_per_L_of_etchant": {"ωB97M-V": 5.3, "PBE0-D3(BJ)": 7.9, "r²SCAN-D4": 5.4, "LC-ωPBE-D3(BJ)": 6.6, "ωB97M-V in C-PCM": 5.4}}, {"celsius": 80, "barrier_by_ωB97M-V_kJ_per_mol": 42.9, "log10_of_the_rate_per_second_with_1_mol_per_L_of_etchant": {"ωB97M-V": 6.5, "PBE0-D3(BJ)": 8.7, "r²SCAN-D4": 6.6, "LC-ωPBE-D3(BJ)": 7.6, "ωB97M-V in C-PCM": 6.5}}], "ways_into_side_wells": [{"from": "the reactants' complex", "to": "an intermediate with the bond whole, and a new group other than water on the metal", "point": "saddle 3", "what": "Between the two ends of its descents, Ga6–F10 forms and H16 moves from F10 to O4.", "unstable_mode_per_cm": "131i", "that_mode_mostly_changes": ["Ga6–F10", "F10–H16", "O4–H16"], "free_energy_at_25_C_kJ_per_mol": {"ωB97M-V": 22.0, "PBE0-D3(BJ)": 20.9, "r²SCAN-D4": 3.5, "LC-ωPBE-D3(BJ)": 28.5, "ωB97M-V in C-PCM": 5.9}, "energy_without_thermal_terms_by_ωB97M-V_kJ_per_mol": -53.7, "centre": "Ga6", "centre's_charge": 1.37, "centre's_neighbours": [{"atoms": "Ga6–O5", "group": "O(Ga), which leaves", "length_ang": 1.836, "bond_order": 0.65, "charge": -1.0, "hydrogen_bonds_accepted": 1}, {"atoms": "Ga6–O7", "group": "OH", "length_ang": 1.864, "bond_order": 0.62, "charge": -0.89, "hydrogen_bonds_accepted": 1, "angle_from_the_leaving_atom": 128}, {"atoms": "Ga6–F8", "group": "F", "length_ang": 1.898, "bond_order": 0.46, "charge": -0.64, "hydrogen_bonds_accepted": 1, "angle_from_the_leaving_atom": 98}, {"atoms": "Ga6–F9", "group": "F", "length_ang": 1.83, "bond_order": 0.56, "charge": -0.64, "hydrogen_bonds_accepted": 0, "angle_from_the_leaving_atom": 113}, {"atoms": "Ga6–F10", "group": "F", "length_ang": 2.417, "bond_order": 0.18, "charge": -0.63, "hydrogen_bonds_accepted": 1, "angle_from_the_leaving_atom": 84}], "other_changing_bonds": [{"atoms": "O4–H16", "length_ang": 1.136, "bond_order": 0.49}, {"atoms": "F10–H16", "length_ang": 1.23, "bond_order": 0.33}]}], "net_reaction": {"about": "That bond's reaction with the neutral reagent, between separate molecules in the continuum with no explicit water, each at 1 mol/L but for water, which is pure. The form of [OH][Ga]([OH])(<-[OH2])[O][Ga](<-[OH2])([F])[F] that is used has OH(Ga) and OH(Ga)(Ga) in place of the named form's O(Ga)(Ga) and OH₂(Ga), since none was found that is clearly lower by ωB97M-V. Against eight measured equilibria, ωB97M-V's net reactions are 28 kJ/mol (109%) too favourable for the four in which HF replaces a borate's OH, and 6 (47%) off on average for the rest. Against the NBS tables (Wagman et al., J. Phys. Chem. Ref. Data 11, Suppl. 2, 1982), ωB97M-V in SMD hydrates a lone HF 14 kJ/mol (43%) too weakly, and a water 4 kJ/mol (16%) too strongly, which by itself makes the side with HF too high.", "smiles": "F + [OH][Ga]([OH])(<-[OH2])[O][Ga](<-[OH2])([F])[F] >> [OH2]->[Ga]([F])([F])[F] + [OH][Ga]([OH])([OH])<-[OH2]", "free_energy_at_25_C_kJ_per_mol": {"ωB97M-V": 4.2, "PBE0-D3(BJ)": 10.3, "r²SCAN-D4": 7.3, "LC-ωPBE-D3(BJ)": 6.9, "CCSD(T)": 3.8, "ωB97M-V in C-PCM": 16.1}, "energy_without_thermal_terms_by_ωB97M-V_kJ_per_mol": 20.6}, "other_saddles_or_held_points": {"about": "These are the structures' own B3LYP-D4 energies, with no thermal terms, above the reactants' complex. None is on the paths above.", "list": [{"between": ["intermediate 1", "an intermediate with the bond whole, and a new group other than water on the metal"], "is_a_saddle": true, "energy_kJ_per_mol": 30.9, "changing_bonds_ang": ["O–H 1.57", "O–H 1.02", "O–H 1.21", "O–H 1.21"]}]}, "starts_in_the_search": 11283, "series": ["MF₂(H₂O)–OM(OH)₂(H₂O), in which what changes is the element M", "GaF₂(H₂O)–OGa(OH)₂(H₂O) with each etchant"], "structures_ang": {"the separate cluster": ["O -1.536 -0.077 2.347", "Ga -1.036 0.659 0.760", "O -2.052 2.015 0.098", "O 0.822 1.184 0.981", "O -0.720 -0.676 -0.586", "Ga 0.886 -1.374 -1.318", "O 2.174 -0.448 -0.379", "F 0.896 -1.105 -3.102", "F 0.901 -3.151 -1.006", "H -2.483 0.042 2.518", "H -1.787 2.253 -0.804", "H 1.123 1.250 1.904", "H 1.484 0.568 0.464", "H 2.864 -0.064 -0.943", "H -1.536 -1.076 -0.933"], "the reactants' complex": ["O -1.333 -0.543 1.317", "Ga 1.329 1.526 -0.105", "O 1.935 1.077 1.595", "O 2.657 2.037 -1.280", "O 0.359 0.048 -0.788", "Ga -1.568 -0.446 -0.727", "O -1.004 -2.430 -0.828", "F -1.760 -0.343 -2.589", "F -3.345 -0.972 -0.433", "F 1.438 -2.329 -0.458", "O 0.020 2.855 -0.062", "O 1.030 -1.434 2.004", "O -2.105 1.509 -0.496", "H -1.216 -2.810 -1.696", "H 2.879 1.265 1.702", "H 3.360 1.371 -1.326", "H -1.308 2.127 -0.313", "H 0.015 3.346 0.774", "H 0.012 -2.517 -0.708", "H -2.539 1.846 -1.296", "H -0.448 -0.930 1.629", "H 0.902 -0.782 -0.732", "H 1.264 -1.867 1.143", "H -2.037 -1.063 1.735", "H 1.462 -0.541 1.939"], "saddle 1": ["O 1.872 -2.491 1.172", "Ga 0.453 -1.355 0.981", "O -1.037 -1.512 2.036", "O 1.262 0.378 1.197", "O -0.147 -1.339 -0.825", "Ga -1.186 -0.051 -1.762", "O -0.681 1.712 -1.690", "F -2.811 -0.071 -0.895", "F -1.633 -0.726 -3.389", "F 1.270 -0.354 -2.574", "O -2.655 0.659 1.730", "O 2.756 0.834 -0.872", "O -0.517 2.230 0.992", "H 1.592 -3.419 1.180", "H -0.817 -1.785 2.939", "H 1.906 0.571 0.428", "H 0.574 1.139 1.175", "H 0.216 1.795 -2.050", "H 0.647 -1.237 -1.441", "H -2.884 0.470 0.796", "H -2.095 -0.123 1.967", "H 3.613 0.384 -0.839", "H 2.227 0.367 -1.592", "H -1.324 1.763 1.329", "H -0.600 2.162 0.006"], "intermediate 1": ["O -0.714 0.787 2.272", "Ga -1.783 0.371 0.810", "O -1.791 1.819 -0.372", "O -3.387 -0.395 1.251", "O -0.629 -0.774 -0.188", "Ga 1.268 -0.365 -0.737", "O 1.619 0.039 1.252", "F 1.745 -2.196 -0.515", "F 3.014 0.139 -1.177", "F 0.705 -0.569 -2.541", "O 2.432 -2.449 2.016", "O -1.653 0.751 -2.997", "O 0.795 1.683 -0.840", "H 0.788 0.323 1.743", "H -2.229 2.618 -0.043", "H -3.986 -0.422 0.489", "H -1.078 -1.170 -0.950", "H 1.946 -0.779 1.706", "H -0.968 0.303 3.072", "H 2.262 -2.559 1.049", "H 3.391 -2.546 2.121", "H -0.802 0.275 -2.876", "H -1.805 1.174 -2.126", "H -0.182 1.886 -0.719", "H 1.044 2.055 -1.700"], "saddle 2": ["O -0.685 -0.879 -2.631", "Ga 0.074 -1.170 -0.972", "O 1.114 -2.678 -0.771", "O 1.256 0.359 -0.625", "O -1.134 -1.130 0.413", "Ga -0.410 0.655 2.598", "O 1.269 0.211 1.969", "F -1.483 1.573 1.438", "F -1.326 -0.665 3.430", "F -0.141 1.887 3.926", "O 1.879 -2.526 1.889", "O -0.269 2.470 -0.858", "O -1.754 1.558 -2.957", "H -0.085 -1.110 -3.357", "H 1.853 -2.702 -1.398", "H 0.741 1.219 -0.791", "H -1.837 -0.486 0.243", "H 1.957 0.707 2.441", "H 1.397 0.355 0.378", "H 1.672 -1.574 2.012", "H 1.662 -2.675 0.939", "H -0.871 2.224 -1.605", "H -0.776 2.263 -0.045", "H -2.705 1.484 -2.787", "H -1.400 0.630 -2.877"], "the products' complex": ["O -1.263 3.346 2.177", "Ga -0.841 1.761 1.329", "O 0.910 1.272 1.747", "O -1.901 0.293 1.803", "O -0.930 1.828 -0.540", "Ga 0.401 -2.008 -0.653", "O -0.808 -0.564 -1.463", "F 1.450 -3.293 0.228", "F -0.850 -3.238 -1.329", "F 1.449 -2.011 -2.252", "O 1.629 -0.514 0.002", "O -0.667 -1.855 1.097", "O 2.412 0.440 -2.459", "H -2.176 3.613 1.997", "H 1.021 1.013 2.674", "H -2.806 0.348 1.462", "H -0.274 2.424 -0.930", "H -1.729 -0.862 -1.520", "H -0.825 0.390 -1.096", "H 1.960 0.024 -0.756", "H 1.330 0.138 0.718", "H -1.172 -1.003 1.346", "H -0.129 -2.095 1.867", "H 2.064 -0.473 -2.608", "H 1.743 1.028 -2.841"], "saddle 3": ["O -0.458 -2.066 -0.166", "Ga 0.540 -0.983 1.088", "O 1.489 -2.179 2.081", "O -0.794 -0.047 2.120", "O 1.341 0.368 0.184", "Ga 0.327 1.521 -0.823", "O -1.510 1.463 -1.136", "F 0.822 0.896 -2.545", "F 1.044 3.203 -0.908", "F -0.611 2.163 1.311", "O 0.751 -1.768 -2.465", "O -2.679 -0.874 -0.682", "O 2.964 1.667 1.890", "H -1.384 -1.673 -0.351", "H 2.137 -1.734 2.648", "H -0.769 1.035 1.775", "H -1.701 -0.386 2.053", "H -1.917 1.951 -0.403", "H -2.267 0.013 -0.915", "H 0.004 -2.034 -1.069", "H 0.242 -2.086 -3.225", "H 0.786 -0.782 -2.563", "H -3.107 -1.189 -1.492", "H 2.401 2.312 2.342", "H 2.351 1.207 1.253"]}, "run_times": ["search by a learned potential (OrbMol-v2) plus a model of solvation (25 atoms): 603 s on 32 vCPUs (AMD EPYC).", "convergence of saddles, with the descents to their ends, by B3LYP-D4 in C-PCM water, in PySCF, 6 runs (25 atoms): 382 to 906 s each on 16 vCPUs (AMD EPYC, Intel Xeon).", "relaxation of the lowest candidates by B3LYP-D4 in C-PCM water, in PySCF, 6 runs (25 atoms): 259 to 635 s each on 16 vCPUs (AMD EPYC).", "search by a learned potential (OrbMol-v2) plus a model of solvation, 7 runs (10 to 25 atoms): 48 to 1,144 s each on 16 vCPUs (AMD EPYC, Intel Xeon).", "vibrations by B3LYP-D4 in C-PCM water, in PySCF, 8 runs (25 atoms): 425 to 734 s each on 32 vCPUs (AMD EPYC, Intel Xeon).", "def2-TZVPD single points in PySCF, in four functionals in SMD water, and in ωB97M-V also in C-PCM and a vacuum, 12 runs (25 atoms): 577 to 932 s each on 8 vCPUs (AMD EPYC, Intel Xeon).", "relaxation of the lowest candidates by B3LYP-D4 in C-PCM water, in PySCF, 2 runs (15 atoms): 242 to 435 s each on 8 vCPUs (AMD EPYC).", "vibrations by B3LYP-D4 in C-PCM water, in PySCF, 2 runs (15 atoms): 246 to 331 s each on 16 vCPUs (AMD EPYC).", "def2-TZVPD single points in PySCF, in four functionals in SMD water, and in ωB97M-V also in C-PCM and a vacuum, 6 runs (2 to 15 atoms): 11 to 413 s each on 4 vCPUs (AMD EPYC, Intel Xeon).", "relaxation of the lowest candidates by B3LYP-D4 in C-PCM water, in PySCF, 4 runs (2 to 10 atoms): 12 to 149 s each on 4 vCPUs (AMD EPYC, Intel Xeon).", "vibrations by B3LYP-D4 in C-PCM water, in PySCF, 4 runs (2 to 10 atoms): 7 to 166 s each on 4 vCPUs (AMD EPYC, Intel Xeon).", "search by a learned potential (OrbMol-v2) plus a model of solvation, 3 runs (2 to 10 atoms): 11 to 220 s each on 4 vCPUs (AMD EPYC)."]}